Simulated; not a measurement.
{"material": "amorphous B₅₅C₄₅ at 2.778 g/cm³", "family": "covalent amorphous films", "design": {"base": "B", "second": "C", "second_percent": 45, "third": null, "third_percent": 0, "fourth": null, "fourth_percent": 0, "packing": 97}, "nominal_atomic_percent": {"B": 55.0, "C": 45.0}, "method": "One cell of this glass, which learned potentials quenched from the melt and DFT then relaxed. One cell's values scatter about the glass's. Springs hindered gas molecules from forming while it was hot, and where there is Si they also hinder any O from bonding to C or H. The density is an input. So fast a quench leaves far more dangling bonds than a real film has, and the composition may really crystallise or unmix. VASP then calculated the cells in r²SCAN+rVV10 at one k-point, without spin. A cell counts as relaxed if no force is over 0.15 eV/Å. A learned potential proposes how the ions follow a strain or a field, and directions in which it slides are pinned. That can leave one cell's modulus a fifth too high. The moduli are Voigt's averages, an upper bound. Neighbours are counted within 0.4 Å of the sum of their covalent radii but not across four-membered rings, and their means are over the atoms other than hydrogen. The mean bond length averages each kind of bond's median, and leaves out bonds to hydrogen. The formation energy is from the elements' crystals and molecules, whose runs had their own cutoff and k-meshes, with no correction. The electrons' responses are plain r²SCAN's. The spectrum is of independent electrons on a finer mesh, with the empty bands raised by HSE06's shift. The index is at 633 nm, from ε∞ in a finite field, with that spectrum's dispersion. A defect's absorption can pull a cell's index below √ε∞.", "check_against_measurements": {"summary": "Against measurements on deposited films, at their measured densities, this method's mean error, and its root-mean-square error in a change, were: Young's modulus 15% high and 31% (9 cases, and 4 with no value); index 31% high and 76% (10 cases, and 7 with no value); dielectric constant κ 4% low and 23% (13 cases, and 1 with no value). Over amorphous materials of all sorts, they were 1% high and 2% for 50 bond lengths, and 1% high and 13% for 53 coordination numbers. The index did no better than predicting no change. No formation energy or thermal conductivity was compared.", "properties": {"Young's modulus": {"bar": "missed, with an error in a change of 31%, against a bar of 22% and 143% for predicting no change", "least_change_taken_as_resolved": "37%"}, "dielectric constant κ": {"bar": "missed, with an error in a change of 23%, against a bar of 15% and 40% for predicting no change", "least_change_taken_as_resolved": "27%"}, "mean bond length": {"bar": "missed, with an error in a change of 2.7% among films, against a bar of 2% and 22% for predicting no change", "least_change_taken_as_resolved": "4%"}, "mean coordination number": {"bar": "missed, with an error in a change of 13% (15% among films), against a bar of 10% and 69% for predicting no change", "least_change_taken_as_resolved": "17%"}}, "failed": {"refractive index": "an error in a change of 76%, against a bar of 3.5% and 18% for predicting no change"}}, "atoms_in_the_cell": {"B": 56, "C": 46}, "density_g_per_cm3": 2.778, "youngs_modulus_gpa": 469.199, "mean_coordination": 4.569, "mean_bond_length_angstrom": 1.649, "formation_energy_ev_per_atom": 0.355, "pressure_gpa": 11.883, "bulk_modulus_gpa": 295.921, "shear_modulus_gpa": 189.845, "failures": [], "structure_from_the_learned_potential": {"cubic_cell_side_angstrom": 8.846, "positions_angstrom": {"B": [[8.155, 6.909, 7.256], [7.582, 6.465, 2.822], [0.084, 3.825, 8.576], [6.262, 5.71, 8.387], [5.029, 1.677, 6.764], [6.138, 3.6, 7.001], [5.81, 6.496, 1.017], [8.843, 5.123, 3.149], [7.127, 3.1, 4.45], [5.377, 6.166, 3.575], [4.168, 8.808, 8.024], [0.785, 2.807, 0.919], [8.521, 4.241, 4.568], [6.838, 0.064, 3.94], [1.628, 6.526, 5.601], [6.638, 6.74, 4.619], [5.074, 3.293, 0.232], [7.575, 4.81, 1.971], [8.139, 3.594, 3.047], [5.355, 1.74, 2.191], [0.106, 0.692, 7.187], [1.639, 7.356, 3.591], [1.306, 8.433, 1.256], [3.305, 0.407, 5.462], [5.433, 3.608, 4.14], [5.553, 5.515, 5.213], [5.19, 0.274, 4.526], [6.157, 8.224, 6.681], [5.136, 8.614, 1.623], [7.171, 7.117, 0.095], [3.325, 7.237, 5.823], [3.323, 4.802, 6.382], [2.334, 2.581, 6.647], [0.927, 3.718, 5.557], [1.975, 5.147, 8.089], [0.68, 4.613, 7.042], [8.529, 1.505, 1.087], [7.499, 2.692, 7.784], [3.841, 4.789, 2.142], [2.327, 0.177, 3.773], [6.447, 3.417, 2.604], [8.62, 6.396, 0.684], [1.894, 7.493, 7.21], [7.416, 5.368, 5.536], [5.087, 6.311, 7.38], [2.013, 2.811, 2.267], [1.985, 1.547, 0.191], [7.774, 7.823, 1.754], [8.771, 1.15, 2.869], [3.601, 6.953, 0.506], [1.79, 0.414, 6.584], [0.534, 8.714, 4.628], [7.393, 4.526, 7.942], [0.397, 2.831, 7.153], [2.782, 3.212, 4.156], [6.406, 0.564, 8.811]], "C": [[1.488, 5.194, 2.786], [1.853, 5.049, 6.035], [6.271, 4.106, 5.472], [2.9, 4.031, 8.679], [8.051, 1.804, 6.536], [3.148, 7.55, 4.233], [4.037, 1.857, 2.91], [3.16, 8.491, 6.873], [4.321, 5.977, 6.125], [6.436, 8.118, 0.996], [3.446, 3.525, 7.249], [6.227, 5.729, 2.274], [4.028, 6.888, 3.262], [2.542, 4.24, 2.992], [6.107, 2.576, 1.168], [5.562, 0.474, 7.545], [8.815, 0.107, 1.758], [5.595, 0.421, 3.018], [0.291, 2.559, 2.416], [6.19, 8.147, 5.168], [8.183, 0.786, 4.228], [4.239, 2.551, 4.238], [7.19, 1.865, 0.315], [1.491, 1.596, 7.555], [8.165, 4.877, 0.556], [4.822, 2.975, 7.568], [7.749, 1.848, 5.142], [4.498, 1.447, 5.29], [1.868, 2.461, 5.147], [3.376, 6.465, 2.078], [2.596, 0.451, 1.209], [8.236, 6.217, 4.295], [2.314, 2.934, 0.697], [3.875, 8.624, 0.694], [4.126, 4.5, 0.573], [0.323, 8.074, 7.238], [8.199, 5.406, 6.891], [1.238, 6.926, 0.844], [2.213, 6.613, 8.542], [4.762, 5.823, 0.033], [0.54, 7.13, 4.686], [1.895, 6.49, 2.22], [1.769, 0.911, 5.059], [2.798, 1.168, 2.585], [5.275, 4.649, 2.869], [6.587, 7.006, 7.481]]}}, "structure_relaxed_by_dft": {"cubic_cell_side_angstrom": 8.846, "positions_angstrom": {"B": [[8.161, 6.945, 7.188], [7.542, 6.498, 2.869], [0.253, 3.932, 8.568], [6.27, 5.691, 8.381], [5.044, 1.667, 6.767], [6.185, 3.662, 7.0], [5.813, 6.483, 1.001], [8.838, 5.153, 3.131], [7.141, 3.094, 4.426], [5.395, 6.175, 3.571], [4.148, 8.803, 8.037], [0.745, 2.77, 0.924], [8.539, 4.277, 4.574], [6.8, 0.1, 3.952], [1.607, 6.481, 5.639], [6.67, 6.753, 4.604], [5.126, 3.289, 0.241], [7.585, 4.797, 1.952], [8.155, 3.617, 3.06], [5.319, 1.765, 2.165], [0.096, 0.695, 7.154], [1.623, 7.457, 3.613], [1.28, 8.419, 1.256], [3.295, 0.336, 5.466], [5.458, 3.592, 4.143], [5.577, 5.529, 5.199], [5.13, 0.245, 4.523], [6.109, 8.212, 6.657], [5.103, 8.603, 1.632], [7.131, 7.114, 0.1], [3.31, 7.211, 5.862], [3.343, 4.78, 6.387], [2.429, 2.524, 6.627], [0.933, 3.71, 5.53], [1.985, 5.103, 8.154], [0.713, 4.612, 7.001], [8.589, 1.446, 0.987], [7.548, 2.704, 7.81], [3.842, 4.797, 2.132], [2.216, 0.207, 3.741], [6.467, 3.428, 2.614], [8.624, 6.401, 0.66], [1.903, 7.474, 7.288], [7.434, 5.415, 5.549], [5.105, 6.256, 7.368], [1.961, 2.807, 2.269], [1.834, 1.552, 0.189], [7.73, 7.849, 1.794], [8.741, 1.153, 2.828], [3.595, 6.936, 0.55], [1.76, 0.377, 6.609], [0.573, 8.69, 4.507], [7.413, 4.554, 7.94], [0.404, 2.821, 7.118], [2.786, 3.187, 4.137], [6.403, 0.557, 8.814]], "C": [[1.49, 5.21, 2.793], [1.886, 5.014, 5.998], [6.311, 4.123, 5.458], [2.954, 3.989, 8.654], [8.02, 1.8, 6.537], [3.18, 7.631, 4.291], [4.028, 1.832, 2.92], [3.151, 8.468, 6.917], [4.329, 5.96, 6.103], [6.407, 8.125, 1.003], [3.497, 3.491, 7.247], [6.23, 5.693, 2.252], [4.022, 6.926, 3.325], [2.529, 4.228, 2.925], [6.127, 2.56, 1.172], [5.548, 0.459, 7.546], [8.795, 0.095, 1.743], [5.508, 0.423, 3.01], [0.281, 2.579, 2.421], [6.166, 8.147, 5.154], [8.175, 0.79, 4.193], [4.246, 2.553, 4.253], [7.221, 1.852, 0.305], [1.489, 1.617, 7.527], [8.189, 4.882, 0.533], [4.904, 2.983, 7.571], [7.748, 1.845, 5.135], [4.486, 1.436, 5.31], [1.89, 2.463, 5.16], [3.378, 6.478, 2.144], [2.556, 0.466, 1.197], [8.268, 6.193, 4.306], [2.248, 2.958, 0.647], [3.843, 8.627, 0.701], [4.159, 4.487, 0.576], [0.348, 8.092, 7.242], [8.234, 5.423, 6.886], [1.226, 6.918, 0.898], [2.192, 6.57, 8.595], [4.739, 5.839, 0.029], [0.545, 7.117, 4.749], [1.89, 6.523, 2.3], [1.775, 0.908, 5.101], [2.753, 1.192, 2.58], [5.256, 4.677, 2.904], [6.594, 7.001, 7.465]]}}, "run_times": ["melt and quenches on learned NEPs in LAMMPS, and an anneal on PET-MAD-S 1.6, 6 runs (98 to 102 atoms): 4,090 to 6,763 s each on 4 vCPUs (AMD EPYC, Intel Xeon).", "r²SCAN+rVV10 relaxation in VASP, 6 runs (98 to 102 atoms): 329 to 1,590 s each on 16 vCPUs (AMD EPYC, Intel Xeon).", "r²SCAN response to a field in VASP, with no result: 36 s on 16 vCPUs (AMD EPYC).", "r²SCAN+rVV10 elastic constants in VASP, 5 runs (98 to 102 atoms): 504 to 1,342 s each on 16 vCPUs (AMD EPYC, Intel Xeon).", "HSE06 levels in VASP, 4 runs (98 to 102 atoms): 45 to 58 s each on 16 vCPUs (AMD EPYC, Intel Xeon).", "r²SCAN optical spectrum in VASP, 4 runs (98 to 102 atoms): 152 to 211 s each on 16 vCPUs (AMD EPYC, Intel Xeon).", "r²SCAN response to a field in VASP, 3 runs (98 to 102 atoms): 507 to 739 s each on 16 vCPUs (AMD EPYC, Intel Xeon).", "r²SCAN+rVV10 force constants in VASP, 3 runs (98 to 102 atoms): 452 to 583 s each on 16 vCPUs (AMD EPYC, Intel Xeon).", "r²SCAN+rVV10 elastic constants in VASP, with no result: 362 s on 16 vCPUs (AMD EPYC)."]}